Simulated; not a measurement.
{"formula": "Ag2SeO3", "space_group": "P2_1/c", "property": "lattice thermal conductivity", "of": {"temperature_K": 300}, "method": {"name": "the phonons' Boltzmann equation with three-phonon, four-phonon and isotope scattering, and wave-like tunnelling between branches, on forces from r²SCAN", "program": "The DFT code, phono3py 4.13 and FourPhonon 1.3, with our own scripts for the force constants", "known_error": "In our tests near 300 K, some in PBEsol, crystals that were too anharmonic for this method or had imaginary modes came out at 0.3 to 4 times the measured value."}, "notes": ["The crystal is taken as perfectly ordered, and any mixing of its elements on one kind of site, as in a solid solution, would usually lower the conductivity, and greatly if their masses differ widely.", "An element's sites are numbered in the order in which the structure lists them.", "Wavevectors q are in the reciprocal axes of the conventional cell.", "The remaining notes are on the crystal's structure and ground state.", "r²SCAN puts Cu's and Ag's filled d levels too high, so such a compound's gap is typically 0.8 to 1.5 eV too narrow, and can close."], "caution": "Some of these results are doubtful; see the notes after them.", "structure": {"cell": {"a": 4.821, "b": 10.358, "c": 6.986, "beta": 89.7}, "sites": [["Ag", "4e", 0.2293, 0.0848, 0.1271], ["Ag", "4e", 0.2217, 0.7492, 0.0965], ["Se", "4e", 0.2515, 0.0924, 0.6578], ["O", "4e", 0.1034, 0.6064, 0.8557], ["O", "4e", 0.2739, 0.5347, 0.313], ["O", "4e", 0.3124, 0.2186, 0.812]], "relaxed_in": "r²SCAN", "starting_structure": "a calculated one from the Materials Project"}, "values": {"conductivity_W_per_m_K": null}, "ground_state": {"method": "r²SCAN", "program": "dft", "energy_above_hull_meV_per_atom": 0, "magnetic_order": "none"}, "notes_on_the_results": {"notes": ["The conductivity isn't settled, since at 300 K the calculated widths of its phonons are on average 17.5% of their frequencies, counting none as over 100%, and we trust this perturbation theory only up to 8%. Without four-phonon scattering, whose calculated rates are unsure once they are so high, the mean width would be 11.0%. The fitted force constants give no imaginary phonon.", "The solution itself came to 0.52 W/(m K), as a mean over directions. That and the figures below may be far off, and count as no values. In our tests, crystals that were too anharmonic mostly came out at 0.4 to 0.9 times their measured conductivities, but CuI at 4 times. The force constants were fitted to the forces in 70 randomly displaced supercells, with Born charges found by perturbation theory with r²SCAN.", "By direction, the solution came to 0.57 W/(m K) along a, 0.54 along b and 0.46 along c, and its principal values are 0.40, 0.54 and 0.62. The lowest lies 31° from c.", "The heat capacity is 2.40 MJ/(m³ K). In displacements as large as classical thermal motion's, the cubic forces are 19% of the harmonic ones. The strongest bonds set that figure, which says little of a loosely held atom. Over all the modes, most of which carry little heat, the phonons' widths are on average 17.5% of their frequencies, and would be 11.0% without four-phonon scattering. Four-phonon collisions make 36% of the scattering of those that carry the heat.", "Half of the heat is carried by phonons below 43 cm⁻¹, and nine tenths below 431, in a spectrum that reaches 763 and whose widest gap runs from 444 to 643. Half is carried by free paths of over 0.55 nm, in modes that hold 4.5% of the heat capacity. Half is carried by phonons that are faster than 1.0 km/s, and half by those that live longer than 0.71 ps. These medians follow whichever modes still carry the heat, so more scattering can raise them.", "By frequency, in steps of 100 cm⁻¹ from zero, the shares of the heat are 64, 14, 7, 4, 3, 0 and 6%, with 3% above 700. By branch, counted from the lowest at each wavevector, the first 6 carry 18, 16, 7, 3, 2 and 1%, and the other 66 together 53%.", "These are the 8 modes with the largest shares of the heat on this mesh of 315 wavevectors, each with its number of equivalent wavevectors, its frequency, speed and lifetime, and their joint share: branch 1 at q = (1/9, 0, 0), ×2, 9 cm⁻¹, 1.2 km/s, 10 ps, 1.8%; branch 2 at q = (1/9, 1/5, 0), ×4, 13 cm⁻¹, 1.2 km/s, 6.1 ps, 1.6%; branch 3 at q = (0, 0, 1/7), ×2, 18 cm⁻¹, 2.3 km/s, 3.1 ps, 1.6%; branch 3 at q = (1/9, 0, 0), ×2, 24 cm⁻¹, 2.8 km/s, 1.7 ps, 1.5%; branch 2 at q = (0, 1/5, 0), ×2, 9 cm⁻¹, 1.4 km/s, 8.3 ps, 1.4%; branch 1 at q = (0, 1/5, 1/7), ×4, 10 cm⁻¹, 1.0 km/s, 8.0 ps, 1.4%; branch 1 at q = (1/9, 1/5, 0), ×4, 11 cm⁻¹, 1.1 km/s, 6.4 ps, 1.3%; branch 2 at q = (1/9, 0, 0), ×2, 9 cm⁻¹, 1.3 km/s, 6.7 ps, 1.2%. The modes nearest Γ also stand for the longer waves that the mesh misses, so their shares, and those of the lowest frequencies, depend on the mesh. The four-phonon rates are sampled at random, so the lifetime and share of a mode that is scattered mostly that way can be far off.", "It would be 18% higher without four-phonon scattering, the same with one isotope of each element, and the same by relaxation times, which treat every collision as resisting the flow. Tunnelling between modes gives 73% of it, or 0.38 W/(m K), which is left out of the shares of the heat above. Our own correction for the longest sound waves, which phono3py's mesh samples poorly, gives 2% of the conductivity. In grains of 100 nm, whose walls scatter every phonon, it is 0.52 W/(m K), or 100% as much. That includes 0.38 W/(m K) of tunnelling, which was calculated again with the walls' scattering added to the modes' widths. Of the heat in those grains, tunnelling aside, half is carried below 46 cm⁻¹ and nine tenths below 432, and the lowest three branches carry 40%. With tunnelling, the conductivity within such a grain is 0.56 W/(m K) along a, 0.54 along b and 0.46 along c. Tunnelling isn't calculated again for the mean values without four-phonon scattering and with one isotope of each element, but is held at 0.38 W/(m K).", "By the fitted force constants, the lowest optical mode at Γ is 26 cm⁻¹, with 65% of its kinetic energy on Ag (38% on Ag2 and 28% on Ag1), 18% on O (12% on O3) and 16% on Se; and the lowest mode of the waves that double the cell, at q = (0, 1/2, 0), is 16 cm⁻¹, with 67% of its kinetic energy on Ag (37% on Ag1 and 30% on Ag2), 19% on Se and 13% on O. Under 40 cm⁻¹ the fit can be off by tens of cm⁻¹, and can hide a weak instability. A mode can be low because its atoms are heavy, so these shares needn't show which atom is held most loosely.", "At 300 K its phonons are strongly damped. Heat then also shifts their frequencies, which is left out, and can change the value by a third or more.", "A separate calculation of its harmonic spectrum, by frozen waves, found no imaginary mode at its own wavevectors."]}, "run_times": {"this_property": ["Drawing of randomly displaced supercells: 2 s on 4 vCPUs (Intel Xeon).", "r²SCAN single point, 64 runs: from 8 s (72 atoms, 4 k-points) to 42 s (120 atoms, 6 k-points) on 16 vCPUs (AMD EPYC), summing to 19 min.", "r²SCAN single point, 10 runs: from 24 s (72 atoms, 3 k-points) to 34 s (120 atoms, 1 k-point) on 4 vCPUs (AMD EPYC), summing to 5.0 min.", "r²SCAN DFPT permittivity and Born charges with their ground state (24 atoms, 48 k-points, further k-points of its own for the field's response): 40 s on 16 vCPUs (AMD EPYC).", "phono3py and FourPhonon, phonon Boltzmann transport with three-phonon scattering and randomly sampled four-phonon processes, after a fit of force constants to given forces (24 atoms, 315 three-phonon q-points): 10 min on 16 vCPUs (AMD EPYC).", "Together these used 8.3 vCPU-hours."]}}